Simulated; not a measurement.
{"formula": "LuWO4", "space_group": "P2/c", "property": "infrared spectrum", "method": {"name": "r²SCAN+U (U = 3 eV on W), from the harmonic vibrations at Γ and the Born charges, with those charges from Berry phases, and with the electronic permittivity in HSE06", "program": "dft", "known_error": "In our tests of r²SCAN on 200 measured infrared and Raman lines of 41 crystals, half of the frequencies were within 1.6% and nine in ten within 7%, soft ones worst, but no intensity was compared with a measurement; none of those tests was on a magnet."}, "notes": ["In our tests HSE06's electronic permittivity was 5% below the measured one in MnO, and 7 to 25% below PBEsol+U's in four oxides.", "By symmetry, the optical modes are 8Ag + 10Bg, seen in Raman spectra alone; and 7Au + 8Bu, seen in infrared spectra alone.", "Only a few kinds of bond are examined in naming a mode's motion, so it may also stretch others.", "The lines are at their harmonic, transverse frequencies. Stability away from Γ wasn't calculated. Intensities are areas, averaged over directions and for a mole of the formula as it's written. A relative one has the largest as 100, and is null where symmetry forbids the line. Brackets give the direction of the field that is absorbed. Only the main shares of the kinetic energy are given.", "The values leave out spin–orbit coupling.", "The remaining notes are on the crystal's structure and ground state.", "The gap in r²SCAN+U may be too narrow, but a U on Mo or W can also open a gap in a crystal that is really a metal.", "The magnetic orders were compared without spin–orbit coupling, which is strong on W, and can change which is lowest.", "r²SCAN+U can choose the wrong magnetic order, or give one to a crystal that really has none.", "A U can give moments to a compound with one d electron that really has none, as it does the metal SrVO₃, and VO₂, whose ions really pair."], "caution": "The crystal's structure or ground state is in some doubt; see the notes after the results.", "values": {"infrared_active_lines": 15, "strongest_line_cm-1": 666, "its_intensity_km_per_mol": 1238, "total_intensity_km_per_mol": 5811, "highest_polar_longitudinal_frequency_cm-1": 828, "lines": [{"frequency_cm-1": 105, "symmetry": "Bg", "relative_intensity": null, "raman_active": true, "kinetic_energy": "Lu 84%"}, {"frequency_cm-1": 111, "symmetry": "Ag", "relative_intensity": null, "raman_active": true, "kinetic_energy": "Lu 59%, W 34%"}, {"frequency_cm-1": 118, "symmetry": "Bg", "relative_intensity": null, "raman_active": true, "kinetic_energy": "Lu 82%, W 18%"}, {"frequency_cm-1": 135, "symmetry": "Bu (⊥ b)", "relative_intensity": 2, "raman_active": false, "kinetic_energy": "W 49%, Lu 45%"}, {"frequency_cm-1": 138, "symmetry": "Au (∥ b)", "relative_intensity": 3, "raman_active": false, "kinetic_energy": "Lu 56%, W 40%"}, {"frequency_cm-1": 146, "symmetry": "Bu (⊥ b)", "relative_intensity": 25, "raman_active": false, "kinetic_energy": "O 51%, Lu 36%"}, {"frequency_cm-1": 155, "symmetry": "Bg", "relative_intensity": null, "raman_active": true, "kinetic_energy": "W 87%"}, {"frequency_cm-1": 179, "symmetry": "Ag", "relative_intensity": null, "raman_active": true, "kinetic_energy": "O 38%, Lu 35%, W 27%"}, {"frequency_cm-1": 185, "symmetry": "Bg", "relative_intensity": null, "raman_active": true, "kinetic_energy": "W 48%, O 39%"}, {"frequency_cm-1": 203, "symmetry": "Bu (⊥ b)", "relative_intensity": 25, "raman_active": false, "kinetic_energy": "O 73%, Lu 23%"}, {"frequency_cm-1": 239, "symmetry": "Ag", "relative_intensity": null, "raman_active": true, "kinetic_energy": "O 63%, W 32%"}, {"frequency_cm-1": 262, "symmetry": "Au (∥ b)", "relative_intensity": 0, "raman_active": false, "kinetic_energy": "O 99%"}, {"frequency_cm-1": 265, "symmetry": "Bu (⊥ b)", "relative_intensity": 3, "raman_active": false, "kinetic_energy": "O 72%, W 19%"}, {"frequency_cm-1": 268, "symmetry": "Au (∥ b)", "relative_intensity": 48, "raman_active": false, "kinetic_energy": "O 90%"}, {"frequency_cm-1": 270, "symmetry": "Bg", "relative_intensity": null, "raman_active": true, "kinetic_energy": "O 59%, W 26%"}, {"frequency_cm-1": 295, "symmetry": "Ag", "relative_intensity": null, "raman_active": true, "kinetic_energy": "O 99%"}, {"frequency_cm-1": 308, "symmetry": "Bu (⊥ b)", "relative_intensity": 72, "raman_active": false, "kinetic_energy": "O 89%"}, {"frequency_cm-1": 361, "symmetry": "Bg", "relative_intensity": null, "raman_active": true, "kinetic_energy": "O 99%"}, {"frequency_cm-1": 401, "symmetry": "Bu (⊥ b)", "relative_intensity": 28, "raman_active": false, "kinetic_energy": "O 96%"}, {"frequency_cm-1": 409, "symmetry": "Ag", "relative_intensity": null, "raman_active": true, "kinetic_energy": "O 98%"}, {"frequency_cm-1": 413, "symmetry": "Au (∥ b)", "relative_intensity": 36, "raman_active": false, "kinetic_energy": "O 95%"}, {"frequency_cm-1": 443, "symmetry": "Bg", "relative_intensity": null, "raman_active": true, "kinetic_energy": "O 99%"}, {"frequency_cm-1": 489, "symmetry": "Bg", "relative_intensity": null, "raman_active": true, "kinetic_energy": "O 99%", "motion": "stretches W–O"}, {"frequency_cm-1": 489, "symmetry": "Ag", "relative_intensity": null, "raman_active": true, "kinetic_energy": "O 100%", "motion": "stretches W–O"}, {"frequency_cm-1": 505, "symmetry": "Au (∥ b)", "relative_intensity": 0, "raman_active": false, "kinetic_energy": "O 99%"}, {"frequency_cm-1": 547, "symmetry": "Bu (⊥ b)", "relative_intensity": 70, "raman_active": false, "kinetic_energy": "O 93%", "motion": "stretches W–O"}, {"frequency_cm-1": 617, "symmetry": "Au (∥ b)", "relative_intensity": 48, "raman_active": false, "kinetic_energy": "O 97%", "motion": "stretches W–O"}, {"frequency_cm-1": 649, "symmetry": "Bg", "relative_intensity": null, "raman_active": true, "kinetic_energy": "O 97%", "motion": "stretches W–O"}, {"frequency_cm-1": 652, "symmetry": "Ag", "relative_intensity": null, "raman_active": true, "kinetic_energy": "O 97%", "motion": "stretches W–O"}, {"frequency_cm-1": 666, "symmetry": "Bu (⊥ b)", "relative_intensity": 100, "raman_active": false, "kinetic_energy": "O 90%", "motion": "stretches W–O"}, {"frequency_cm-1": 708, "symmetry": "Bg", "relative_intensity": null, "raman_active": true, "kinetic_energy": "O 95%", "motion": "stretches W–O"}, {"frequency_cm-1": 797, "symmetry": "Au (∥ b)", "relative_intensity": 10, "raman_active": false, "kinetic_energy": "O 100%", "motion": "stretches W–O"}, {"frequency_cm-1": 822, "symmetry": "Ag", "relative_intensity": null, "raman_active": true, "kinetic_energy": "O 98%", "motion": "stretches W–O"}]}, "structure": {"cell": {"a": 5.07, "b": 5.38, "c": 5.214, "beta": 96.29}, "sites": [["Lu", "2e", 0, 0.2348, 0.25], ["W", "2f", 0.5, 0.6978, 0.25], ["O", "4g", 0.2422, 0.0838, 0.6012], ["O", "4g", 0.2625, 0.4353, 0.9851]], "relaxed_in": "r²SCAN+U (U = 3 eV on W)", "starting_structure": "a calculated one from the Materials Project"}, "ground_state": {"method": "r²SCAN+U", "program": "dft", "energy_above_hull_meV_per_atom": 9, "magnetic_order": "antiferromagnetic"}, "notes_on_the_results": {"notes": ["The Born charges, as means over directions and each element's atoms, are 4.21 for Lu, 5.44 for W and −2.41 for O. A line's dipole needn't follow from the mean Born charges, since their principal values run from −4.17 to −1.19 for O.", "The remaining notes are on the crystal's structure and ground state.", "Learned potentials relaxed some other structures of this formula and put them higher, and DFT didn't calculate them, so one may still be lower.", "A U works against bonds between atoms of Mo or W, and favours moments in their place: in our tests with r²SCAN, it removed the pairs of MoO₂'s measured structure, and took the real La₂Mo₂O₇ from 9 to 67 meV per atom above the hull. Here such atoms have moments and lie near enough to bond, so those moments, the structure and any gap may be false, and the crystal may seem more stable than it is."]}, "run_times": {"this_property": ["r²SCAN+U finite-difference Γ-point phonons with their ground state (12 atoms, 108 k-points, spin-polarised): 13 min on 16 vCPUs (AMD EPYC).", "r²SCAN+U single point with Berry-phase polarisation, 19 runs (12 atoms, 6×6×6 k-mesh, spin-polarised): 62 s to 2.0 min each on 16 vCPUs, summing to 27 min.", "HSE06 single point (12 atoms, 36 k-points, spin-polarised): 1.8 min on 16 vCPUs (AMD EPYC).", "HSE06 DFPT permittivity and Born charges with their ground state (12 atoms, 36 k-points, spin-polarised): 24 min on 16 vCPUs (AMD EPYC).", "Together these used 18 vCPU-hours."]}}